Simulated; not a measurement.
{"title": "A matched pair for the selective deposition of Ru: Ru(EtCp)₂, with SiMe₃(NMe₂) as the inhibitor, on Ru(0001) and on Ta₂O₅", "precursor": "Ru(EtCp)₂ [bis(ethylcyclopentadienyl)ruthenium]", "inhibitor": "SiMe₃(NMe₂) [(dimethylamino)trimethylsilane]", "co-reactant": "H₂ [hydrogen]", "series": ["Selective deposition: Ru(EtCp)₂ [bis(ethylcyclopentadienyl)ruthenium], after each inhibitor, on two surfaces. The first is bare Ru(0001), and the second is amorphous Ta₂O₅ with 4.7 OH per nm²", "Selective deposition: Ru(EtCp)₂ [bis(ethylcyclopentadienyl)ruthenium], after SiMe₃(NMe₂) [(dimethylamino)trimethylsilane], on two surfaces. The first is bare Ru(0001), and the second is each member in turn"], "method": "Plane-wave PAW DFT, on periodic slabs. Learned potentials quenched any glass and proposed the poses and paths, and r²SCAN+rVV10 refined the lowest, so it gives the structures, bond lengths and charges. The other functionals' energies are single points on those structures, with hybrids only where the slab has a gap. A lower pose or path may exist, and only a few sorts of first reaction were searched. On a layer those were up to three sorts at what is left of the surface, and one attack on the inhibitor.", "known_errors": "Such calculations failed our test of whether they predict a measured selectivity. A kinetic rule, which we fixed beforehand, turned their energies into a call of growth on one surface, on the other, or with no selectivity. It was right for 22 of 50 published cases (44%), where always saying “no selectivity” is right for 25. Of the 25 selective cases it got 6 and had 3 backwards, and it called 9 of the other 25 selective. Where all the functionals agreed it was right for 19 of 38. On 24 further cases it got 11, as does that same guess. This tests the slabs, the energies and that rule together, and says nothing of any one energy's accuracy. The simpler comparisons of rates that are given here weren't tested themselves, and neither they nor the methods' agreement should be read as a forecast of whether or where a film grows. Each surface is one small, ideal patch, which is taken to stay as it is. A rate is that of the most reactive site that was found, however scarce, so a face with few such sites can seem as reactive as one with many. Steps, grain boundaries, dirt, later reactions, the precursor's decomposition in the gas and the growth of nuclei are left out, so a ratio of first steps' rates isn't a film's selectivity. This method's transition states missed our check against measurements: r²SCAN+rVV10 put 18 of 19, mostly of small molecules on silicon and metals, lower against the gas than experiments do, and was off by 0.38 eV on average (76% of their mean size, or 3.7 decades in a rate at 250 °C), and rev-vdW-DF2 by 0.30 eV (59%). A second check judged r²SCAN+rVV10's mean errors by pass marks that we fixed beforehand. Its measurements are mostly of small molecules, and its desorptions mostly of weakly bound ones, near 200 K. The 55 free-energy barriers to desorption from metals were 22% off, mostly too high, which passes, but is no better than guessing one value for all (rev-vdW-DF2 was 30% off, mostly too low, and misses). Without Au and Ag r²SCAN+rVV10's error is 32%, which would miss. The 31 on bare oxides and graphite were 18% off, which passes (rev-vdW-DF2 was 29% off, and misses). The 20 prefactors of desorption were 1.5 decades off, mostly too high, which only just passes, but is no better than guessing one value for all. The 16 free-energy barriers to a first reaction on metals were 26% off, mostly too low, which misses (rev-vdW-DF2 was 26% off, mostly too low, and misses). The 14 free-energy barriers to a layer's decomposition on metals were 51% off, mostly too high, which misses, and is no better than guessing one value for all (rev-vdW-DF2 was 50% off, and misses). The worst was four times too high, in a perfect layer that left its fragments no free site, and 3 more layers gave no value. The 10 chances that a precursor reacts at a collision were 4.2 decades off, too high in 8, which misses, and is no better than guessing one value for all (rev-vdW-DF2 was 4.0 decades off, too high in 8, and misses). About half of those references are our estimates from the dose that saturates a face, whereas the calculation is for its best site. The 12 chances that H₂ or CH₄ reacts at a collision with a metal were 1.6 decades off, too high in 12, which passes (rev-vdW-DF2 was 1.0 decades off, too high in 10, and passes). The 43 full layers' densities were 27% off, which misses. On metals the outcome was right for 42 of 43 molecules that react on heating, and 18 of 27 that leave whole, which misses. Another 5 of its slowest cases hadn't ended. No rate was checked for a precursor of Mo, Ru or Hf, on a native oxide, or for any precursor on a layer. The Ta₂O₅ slab isn't in its lowest form. The values here count from the slab as it was prepared, unless they say otherwise.", "definitions": "Energies are electronic ones, in eV, with no zero-point term. A binding energy, a top and a reaction energy count from the surface and the molecule apart, and are negative where they lie lower. A reaction's top is its highest saddle, or what stands in for one, and its products may lie higher still. Its barrier is that top above the whole molecule's bound state, as it's given. No barrier was searched between that state and the gas or a path's start, so the desorption barrier is taken as the binding's size. A reaction's values are those of the site where its path was followed, and its product may lie lower at another. A table of the fastest reaction's rates takes each method's own fastest at each temperature. But on a layer each reaction's way in from the gas was followed too, and gives the top where it's the harder step. A layer's loss counts from the intact layer, with any co-reactant apart. It's that of one of the better-held molecules, so a weaker one may go sooner, and the last ones later. A method that has no value for it is given r²SCAN+rVV10's in the fates. Those and the uptakes are a freshly dosed layer's, before any co-reactant. A star marks what is bound to the surface, and ·H a molecule or ligand that has taken up a hydrogen.", "rates": {"about": "Rates are by transition-state theory, from each named method's energies on r²SCAN+rVV10's structures, with a value for each temperature. The spread is the range of the methods' logarithms. rev-vdW-DF2 and optB88-vdW are close kin, so their agreement shows little. Gases are ideal, with their translation, rigid rotation, symmetry number and spin. Calculated vibrations are r²SCAN+rVV10's harmonic ones, of the whole molecule and of the surface's light atoms that it engages. A small imaginary one counts as real, and any under 50 cm⁻¹ is raised to that. Estimated vibrations come from a rule of ours, which turns a gas's rigid motions into soft vibrations and is fitted to calculated ones, so their prefactors are only typical ones. On 919 calculated states, most of them outside that fit, it misses the free energy's thermal part by 12% on average (about 13-fold in a rate at 280 °C), and by far more with bulky ligands, so it's shifted to match a like calculated state where there is one. For a bulky precursor that is bonded or reacting on an insulator's layer, that shift instead comes from fits of ours to how tightly its structure is held, made on about 4,000 calculated states. With each face left out in turn, they miss those states' thermal part by 5% on average (about threefold in a rate at 250 °C). They're less sure in the most crowded states, and at a top that is no saddle. On a conductor's layer the same fits are used, and are less sure, since they were made on insulators. They're corrected there by half of their mean miss on the clean face, for that precursor or else for others. Every site is taken to cover 0.2 nm², to match the calculated one, to ignore its neighbours and to trap each molecule that strikes it while it's empty. Desorption follows from that by detailed balance. “At once” marks a constant over kT/h, about 10¹³ s⁻¹, where this theory fails and no spread is given. A reaction's rate is how fast an unreacted site is converted for good, if that were its only reaction. A product can fall back until its by-product leaves, or until a further step uses it up, which is assumed to take a second. Only the time that a site spends unreacted is counted, so a rate can exceed that step's. A reaction with no barrier, whose product lies below the bound molecule, is taken straight from the gas, with no wait as that molecule, so its rate is an upper limit. A layer's group that leaves as a molecule counts as lost only once it's in the gas. An H atom that splits off an arriving molecule on a metal is assumed not to return. The rate includes the wait for a molecule, so it can't exceed the collisions, and methods that all reach that limit may still differ on the barrier. Tunnelling, other conformers and a weakly bound molecule's free gliding are left out, so the spread isn't the whole error. These are single steps on an ideal face, and not rates of growth.", "celsius": [150, 250, 350], "pressures_Pa": {"precursor": 10, "inhibitor": 100, "co-reactant": 100}}, "surfaces": {"Ru(0001)": {"is": "bare Ru(0001)", "work_function_eV": {"r²SCAN+rVV10": 5.15}}, "Ta₂O₅": {"is": "amorphous Ta₂O₅ with 4.7 OH per nm²", "note": "This is one patch of 1.3 nm² of one glass, whose sites differ from each other and from other patches'.", "slab's_band_edges_from_the_vacuum_eV": {"r²SCAN+rVV10": {"highest_filled": -6.63, "lowest_empty": -2.87}, "HSE06-D3(BJ)": {"highest_filled": -7.41, "lowest_empty": -2.54}}}}, "precursor_on_the_clean_surfaces": {"Ru(0001)": {"doubts": ["Some of these results are doubtful; see the notes after them."], "whole_molecule": {"shortest_distances_Å": {"its Ru to the face's Ru": 2.56, "its C to the face's Ru": 2.14}, "its_most_stretched_bond": "Ru–C, by 114%", "bader_charge_of_the_bound_molecule_e": -0.38, "binding_energy_eV": {"r²SCAN+rVV10": -3.15, "rev-vdW-DF2": -2.7, "optB88-vdW": -2.62, "spread": "0.53 eV (17%)"}, "vibrations": "calculated", "desorption": {"log10_prefactor_per_second_at_250_C": 18.1, "log10_rate_constant_per_second": {"r²SCAN+rVV10": [-20.3, -13.0, -8.0], "rev-vdW-DF2": [-15.0, -8.6, -4.3], "optB88-vdW": [-14.0, -7.9, -3.7], "spread": [6.3, 5.1, 4.3]}}}, "fastest_reaction_by_r²SCAN+rVV10_at_250_C": {"equation": "Ru(EtCp)₂ → C₁₄H₁₇Ru* + H*, by C–H scission", "doubts": ["Its top is the highest structure on the lowest way through all that DFT's search calculated, and may be no true saddle.", "Some of these results are doubtful; see the notes after them."], "sort": "scission of one of its C–H bonds", "lengths_at_its_top_Å": {"C–H, parting": 1.44}, "bader_charge_of_the_gas's_atoms_at_its_end_e": -0.59, "reaction_energy_eV": {"r²SCAN+rVV10": -3.94, "rev-vdW-DF2": -3.44, "optB88-vdW": -3.31, "spread": "0.63 eV (16%)"}, "vibrations": "calculated", "log10_prefactor_per_second_at_250_C": 13.0, "notes_on_the_results": {"doubts": ["An approximate top stands in for its transition state, so its rate is rough.", "On its path the molecule comes near its periodic image, so the values include that contact."]}}, "other_reactions": [{"equation": "Ru(EtCp)₂ → Ru(EtCp)* + EtCp*", "no_result": "DFT followed it, but its top, its product or its rate was unsound, so its values are left out. As calculated it wasn't clearly faster than those that are given, though it might be."}], "notes_on_the_results": {"doubts": ["The bound molecule comes within 2.3 Å of its periodic image, so its energy includes that contact.", "The bound molecule has a bond far longer than in the gas (Ru–C, by 114%), so it's only loosely called whole. Its binding, and the barriers that count from it, are those of a molecule that has already opened or partly come apart."]}}}, "inhibitor_on_the_clean_surfaces": {"Ru(0001)": {"whole_molecule": {"shortest_distances_Å": {"its N to the face's Ru": 2.35}, "its_most_stretched_bond": "Si–N, by 5%", "bader_charge_of_the_bound_molecule_e": 0.03, "binding_energy_eV": {"r²SCAN+rVV10": -1.45, "rev-vdW-DF2": -1.1, "optB88-vdW": -1.15, "spread": "0.35 eV (24%)"}, "vibrations": "calculated", "desorption": {"log10_prefactor_per_second_at_250_C": 18.7, "log10_rate_constant_per_second": {"r²SCAN+rVV10": [1.7, 5.0, 7.2], "rev-vdW-DF2": [5.9, 8.4, 10.0], "optB88-vdW": [5.3, 7.9, 9.6], "spread": [4.2, 3.4, 2.8]}}}, "fastest_reaction_by_r²SCAN+rVV10_at_250_C": {"equation": "SiMe₃(NMe₂) → C₅H₁₄NSi* + H*, by C–H scission", "doubts": ["Some of these results are doubtful; see the notes after them."], "sort": "scission of one of its C–H bonds", "lengths_at_its_top_Å": {"C–H, parting": 1.45}, "bader_charge_of_the_gas's_atoms_at_its_end_e": -0.6, "reaction_energy_eV": {"r²SCAN+rVV10": -2.25, "rev-vdW-DF2": -1.81, "optB88-vdW": -1.68, "spread": "0.57 eV (25%)"}, "vibrations": "calculated", "log10_prefactor_per_second_at_250_C": 12.0, "notes_on_the_results": {"doubts": ["Its reaction energy is that of a lower form of the product, to which no way was calculated."]}}, "other_reactions": [{"equation": "SiMe₃(NMe₂) → SiMe₃* + NMe₂*", "doubts": ["Some of these results are doubtful; see the notes after them."], "r²SCAN+rVV10": {"reaction_energy_eV": -2.14}, "notes_on_the_results": {"doubts": ["No path was found.", "On its path the molecule comes near its periodic image, so the values include that contact.", "Its reaction energy is that of a lower form of the product, to which no way was calculated."]}}]}, "Ta₂O₅": {"cell": "1.27 nm², 102 atoms before the gas, 1×1 k-points and 540 eV", "whole_molecule": {"shortest_distances_Å": {"its N to the face's Ta": 2.6}, "its_most_stretched_bond": "Si–N, by 5%", "bader_charge_of_the_bound_molecule_e": 0.09, "binding_energy_eV": {"r²SCAN+rVV10": -1.34, "rev-vdW-DF2": -1.08, "optB88-vdW": -1.4, "HSE06-D3(BJ)": -1.44, "ωB97M-V": -1.49, "spread": "0.41 eV (31%)"}, "vibrations": "calculated", "desorption": {"log10_prefactor_per_second_at_250_C": 20.0, "log10_rate_constant_per_second": {"r²SCAN+rVV10": [5.8, 8.5, 10.4], "rev-vdW-DF2": [8.8, 11.0, 12.4], "optB88-vdW": [5.0, 7.9, 9.8], "HSE06-D3(BJ)": [4.7, 7.6, 9.6], "ωB97M-V": [4.0, 7.1, 9.1], "spread": [4.8, 3.9, 3.3]}}}, "fastest_reaction_by_r²SCAN+rVV10_at_250_C": {"equation": "O–H* + SiMe₃(NMe₂) → O–SiMe₃* + HNMe₂", "doubts": ["Some of these results are doubtful; see the notes after them."], "sort": "exchange of its NMe₂ with the face's O–H", "lengths_at_its_top_Å": {"O–H, parting": 2.23, "H–N, forming": 1.02, "Si–O, forming": 1.85}, "reaction_energy_with_the_by_product_in_the_gas_eV": {"r²SCAN+rVV10": -1.13, "rev-vdW-DF2": -1.03, "optB88-vdW": -1.15, "HSE06-D3(BJ)": -1.22, "ωB97M-V": -1.14, "spread": "0.19 eV (17%)"}, "desorption_barrier_of_the_by_product_eV": {"r²SCAN+rVV10": 0.49, "rev-vdW-DF2": 0.41, "HSE06-D3(BJ)": 0.51, "ωB97M-V": 0.51}, "vibrations": "calculated", "log10_prefactor_per_second_at_250_C": 12.8, "notes_on_the_results": {"doubts": ["Another proposed path, which might be lower, came to nothing in DFT."]}}, "other_reactions": [{"equation": "SiMe₃(NMe₂) → SiC₅H₁₅N(H)*, with what it took from the face in brackets", "r²SCAN+rVV10": {"reaction_energy_eV": -1.4}, "notes_on_the_results": {"doubts": ["No barrier was found.", "At 250 °C its product mostly falls back."]}}, {"equation": "SiMe₃(NMe₂) → SiMe₃* + NMe₂*", "r²SCAN+rVV10": {"reaction_energy_eV": -1.34}, "notes_on_the_results": {"doubts": ["At 250 °C its product mostly falls back."]}}]}}, "inhibitor_layers": {"Ru(0001)": {"form": "a layer of SiC₅H₁₄N from SiMe₃(NMe₂), held by C–Ru and N–Ru bonds (SiMe₃(NMe₂) → SiC₅H₁₄N* + ½ H₂)", "molecules_in_the_cell": 3, "molecules_per_nm2": 1.9, "height_Å": 5.4, "bonds_to_the_face": {"C–Ru": {"for_each_molecule": 3.0, "mean_Å": 2.33}, "N–Ru": {"for_each_molecule": 1.0, "mean_Å": 2.34}}, "share_of_the_face_hidden_from_above": 0.8, "widest_opening_from_above_Å": 1.8, "widest_opening_with_one_missing_Å": 7.6, "energy_of_adding_the_first_eV": {"r²SCAN+rVV10": -1.65, "rev-vdW-DF2": -1.35, "optB88-vdW": -1.29, "spread": "0.36 eV (22%)"}, "loss_by_heat": {"equation": "C₅H₁₄NSi* → CH₂* + C₄H₁₂NSi*", "doubts": ["Only the scission of one of each molecule's Si–C bonds was searched. Its other bonds may part far sooner.", "Some of these results are doubtful; see the notes after them."], "reaction_energy_eV": {"r²SCAN+rVV10": -0.73, "rev-vdW-DF2": -0.68, "optB88-vdW": -0.59, "spread": "0.14 eV (19%)"}, "vibrations": "calculated and estimated", "log10_rate_of_crossing_its_top_per_molecule_per_second": {"r²SCAN+rVV10": [10.1, 10.6, 11.0], "rev-vdW-DF2": [10.3, 10.8, 11.1], "optB88-vdW": [9.4, 10.1, 10.5], "spread": [0.9, 0.7, 0.6]}, "notes_on_the_results": {"doubts": ["By r²SCAN+rVV10 at 250 °C its product mostly falls back, so its rate of crossing is an upper limit on its decomposing by this path.", "Another proposed path, which might be lower, came to nothing in DFT.", "In C₅H₁₄NSi* → CH₂* + C₄H₁₂NSi* nothing was followed to the gas. Its products were reached by no joined path, and may still lie far above their lowest places. So the molecule may decompose nearly as fast as it crosses that top.", "Its reaction energy is that of a lower form of the product, to which no way was calculated."]}}, "loss_by_H₂": {"equation": "C₅H₁₄NSi* + H₂ → SiMe₃(NMe₂) + H*", "doubts": ["Some of these results are doubtful; see the notes after them."], "reaction_energy_with_the_by_product_in_the_gas_eV": {"r²SCAN+rVV10": 0.61, "rev-vdW-DF2": 0.45, "optB88-vdW": 0.54, "spread": "0.16 eV (26%)"}, "vibrations": "calculated", "log10_rate_per_molecule_per_second": {"r²SCAN+rVV10": [-1.6, 2.5, 4.5], "rev-vdW-DF2": [1.6, 3.6, 3.9], "optB88-vdW": [2.0, 3.4, 3.5], "spread": [3.6, 1.1, 1.0]}, "notes_on_the_results": {"doubts": ["This is of H₂'s binding. The face has rearranged under the bound molecule, in that 2 of its Ru–C and 1 of its Ru–H bonds parted. The binding includes that, and no barrier to it was searched for.", "This is of H₂'s binding. The bound molecule has a bond far longer than in the gas (H–H, by 31%), so it's only loosely called whole.", "The layer is crowded, in that its weakest molecule gains 0.4 eV less than a lone one in r²SCAN+rVV10. Any one molecule's loss can relieve that, so a fast loss may only thin the layer."]}}}, "Ta₂O₅": {"form": "a layer of SiC₃H₉ from SiMe₃(NMe₂), held by Si–O bonds, in place of some of the face's H (SiMe₃(NMe₂) + H* → SiC₃H₉* + C₂H₇N)", "molecules_in_the_cell": 5, "molecules_per_nm2": 3.9, "height_Å": 3.3, "bonds_to_the_face": {"Si–O": {"for_each_molecule": 1.0, "mean_Å": 1.66}}, "share_of_the_face_hidden_from_above": 0.99, "widest_opening_from_above_Å": 0.5, "widest_opening_with_one_missing_Å": 2.6, "face's_protons_left_in_the_cell": {"O–H": 1}, "energy_of_adding_the_first_eV": {"r²SCAN+rVV10": -1.2, "rev-vdW-DF2": -1.1, "optB88-vdW": -1.23, "HSE06-D3(BJ)": -1.3, "ωB97M-V": -1.21, "spread": "0.20 eV (17%)"}, "loss_by_heat": {"equation": "C₃H₉OSi* + H* → C₃H₁₀OSi", "doubts": ["Some of these results are doubtful; see the notes after them."], "reaction_energy_with_the_by_product_in_the_gas_eV": {"r²SCAN+rVV10": 1.61, "rev-vdW-DF2": 1.24, "optB88-vdW": 1.63, "HSE06-D3(BJ)": 1.58, "ωB97M-V": 1.83, "spread": "0.59 eV (37%)"}, "vibrations": "calculated", "log10_rate_per_molecule_per_second": {"r²SCAN+rVV10": [-0.4, 2.1], "rev-vdW-DF2": [1.1, 3.3, 4.8], "optB88-vdW": [0.5, 2.8, 4.4], "HSE06-D3(BJ)": [-1.2, 1.5, 3.3], "ωB97M-V": [-2.0, 0.8, 2.7]}, "notes_on_the_results": {"doubts": ["The step C₃H₉OSi* + H* → C₃H₁₀OSi uses up a cell's 1 remaining acidic H, so by itself it can take at most 1 of its 5 molecules, and only thins the layer.", "The layer is crowded, in that its weakest molecule gains 0.4 eV less than a lone one in r²SCAN+rVV10. Any one molecule's loss can relieve that, so a fast loss may only thin the layer."]}}, "loss_by_H₂": {"equation": "C₃H₉OSi* + H₂ → C₃H₁₀OSi + H*", "doubts": ["Some of these results are doubtful; see the notes after them."], "reaction_energy_with_the_by_product_in_the_gas_eV": {"r²SCAN+rVV10": 2.2, "rev-vdW-DF2": 1.9, "optB88-vdW": 2.25, "HSE06-D3(BJ)": 2.12, "ωB97M-V": 2.29, "spread": "0.39 eV (18%)"}, "the_same_with_the_product_settled_to_a_lower_form_which_the_rates_do_not_use_eV": {"r²SCAN+rVV10": 1.68, "rev-vdW-DF2": 1.38, "optB88-vdW": 1.73, "HSE06-D3(BJ)": 1.55, "ωB97M-V": 1.84, "spread": "0.46 eV (27%)"}, "vibrations": "calculated", "log10_rate_per_molecule_per_second": {"r²SCAN+rVV10": [-16.3, -12.1, -9.6], "rev-vdW-DF2": [-16.2, -12.4, -9.8], "optB88-vdW": [-17.2, -13.0, -10.3], "HSE06-D3(BJ)": [-15.3, -11.3, -8.9], "ωB97M-V": [-17.7, -13.6, -10.9], "spread": [2.4, 2.3, 2.0]}, "notes_on_the_results": {"doubts": ["The layer is crowded, in that its weakest molecule gains 0.4 eV less than a lone one in r²SCAN+rVV10. Any one molecule's loss can relieve that, so a fast loss may only thin the layer."]}}}}, "precursor_on_a_full_layer": {"Ru(0001)": {"note": "These take the layer as given, though r²SCAN+rVV10 doesn't show it to stay at 150 or 250 or 350 °C.", "cell": "1.57 nm², with 163 atoms in the slab and its layer, 2×2 k-points and a cutoff of 510 eV", "not_searched": ["The clean face's reaction Ru(EtCp)₂ → Ru(EtCp)* + EtCp* wasn't searched here."], "whole_molecule": {"shortest_distances_Å": {"its H to an inhibitor's H": 2.06}, "bader_charge_of_the_bound_molecule_e": -0.01, "binding_energy_eV": {"r²SCAN+rVV10": -0.63, "rev-vdW-DF2": -0.56, "optB88-vdW": -0.82, "spread": "0.26 eV (41%)"}, "vibrations": "estimated", "desorption": {"log10_rate_constant_per_second": {"r²SCAN+rVV10": [12.0, "at once", "at once"], "rev-vdW-DF2": [12.8, "at once", "at once"], "optB88-vdW": [9.8, 11.4, 12.5], "spread": [3.0, null, null]}}}, "fastest_reaction_by_r²SCAN+rVV10_at_250_C": {"equation": "Ru(EtCp)₂ → C₁₄H₁₇Ru* + H*, by C–H scission", "doubts": ["Some of these results are doubtful; see the notes after them."], "sort": "scission of one of its C–H bonds", "lengths_at_its_top_Å": {"C–H, parting": 1.51}, "reaction_energy_eV": {"r²SCAN+rVV10": -0.47, "rev-vdW-DF2": -0.14, "optB88-vdW": -0.47, "spread": "0.33 eV (70%)"}, "vibrations": "estimated", "log10_prefactor_per_second_at_250_C": 12.6, "notes_on_the_results": {"doubts": ["By r²SCAN+rVV10 at 250 °C its H could return within a second, so its rate holds only if that H is carried off.", "The search moved inhibitors by up to 2.6 Å across the face, and the energies include that. No barrier to those moves was calculated, so the layer may block more than this shows."]}}}, "Ta₂O₅": {"note": "These take the layer as given, though r²SCAN+rVV10 doesn't show it to stay at 250 or 350 °C.", "cell": "1.27 nm², with 162 atoms in the slab and its layer, 1×1 k-points and a cutoff of 540 eV", "doubts": ["Some of these results are doubtful; see the notes after them."], "not_searched": ["The clean face's reaction Ru(EtCp)₂ → Ru(EtCp)* + EtCp* wasn't searched here."], "whole_molecule": {"shortest_distances_Å": {"its H to an inhibitor's H": 2.22}, "height_of_its_Ru_above_the_undisturbed_layer's_highest_heavy_atom_Å": 1.8, "bader_charge_of_the_bound_molecule_e": 0.0, "binding_energy_eV": {"r²SCAN+rVV10": -0.78, "rev-vdW-DF2": -0.75, "optB88-vdW": -1.1, "HSE06-D3(BJ)": -0.85, "ωB97M-V": -0.92, "spread": "0.35 eV (45%)"}, "vibrations": "estimated", "desorption": {"log10_prefactor_per_second_at_250_C": 18.2, "log10_rate_constant_per_second": {"r²SCAN+rVV10": [10.2, 11.8, 12.8], "rev-vdW-DF2": [10.6, 12.1, 13.1], "optB88-vdW": [6.5, 8.7, 10.3], "HSE06-D3(BJ)": [9.4, 11.1, 12.2], "ωB97M-V": [8.6, 10.5, 11.7], "spread": [4.1, 3.4, 2.8]}}}, "notes_on_the_results": {"doubts": ["The bound precursor comes within 2.4 Å of its periodic image, so its energy includes that contact."]}}}, "precursor_on_a_layer_with_one_molecule_missing": {"Ru(0001)": {"note": "These take the layer as given, though r²SCAN+rVV10 doesn't show it to stay at 150 or 250 or 350 °C.", "cell": "1.57 nm², with 142 atoms in the slab and its layer, 2×2 k-points and a cutoff of 510 eV", "not_searched": ["No further reaction was searched, since in the learned potential the precursor reacts freely with the face itself."], "whole_molecule": {"shortest_distances_Å": {"its H to the face's Ru": 1.79, "its Ru to the face's Ru": 2.47}, "height_of_its_Ru_above_the_undisturbed_layer's_highest_heavy_atom_Å": -2.6, "bader_charge_of_the_bound_molecule_e": -0.33, "binding_energy_eV": {"r²SCAN+rVV10": -0.91, "rev-vdW-DF2": -0.58, "optB88-vdW": -0.83, "spread": "0.33 eV (36%)"}, "vibrations": "estimated", "desorption": {"log10_prefactor_per_second_at_250_C": 18.0, "log10_rate_constant_per_second": {"r²SCAN+rVV10": [6.7, 8.9, 10.3], "rev-vdW-DF2": [10.6, 12.0, 13.0], "optB88-vdW": [7.6, 9.6, 10.9], "spread": [3.9, 3.1, 2.7]}}}, "fastest_reaction_by_r²SCAN+rVV10_at_250_C": {"equation": "Ru(EtCp)₂ → C₁₄H₁₇Ru* + H*, by C–H scission", "doubts": ["Some of these results are doubtful; see the notes after them."], "sort": "scission of one of its C–H bonds", "lengths_at_its_top_Å": {"C–H, parting": 1.4}, "reaction_energy_eV": {"r²SCAN+rVV10": -1.36, "rev-vdW-DF2": -0.99, "optB88-vdW": -1.31, "spread": "0.37 eV (27%)"}, "vibrations": "estimated", "notes_on_the_results": {"doubts": ["By r²SCAN+rVV10 at 250 °C its H could return within a second, so its rate holds only if that H is carried off.", "Its saddle wasn't followed down to the reactants and the products."]}}}, "Ta₂O₅": {"note": "These take the layer as given, though r²SCAN+rVV10 doesn't show it to stay at 250 or 350 °C.", "cell": "1.27 nm², with 150 atoms in the slab and its layer, 1×1 k-points and a cutoff of 540 eV", "doubts": ["Some of these results are doubtful; see the notes after them."], "not_searched": ["The clean face's reaction Ru(EtCp)₂ → Ru(EtCp)* + EtCp* wasn't searched here."], "whole_molecule": {"shortest_distances_Å": {"its H to an inhibitor's H": 2.13}, "height_of_its_Ru_above_the_undisturbed_layer's_highest_heavy_atom_Å": 2.5, "bader_charge_of_the_bound_molecule_e": -0.01, "binding_energy_eV": {"r²SCAN+rVV10": -0.72, "rev-vdW-DF2": -0.7, "optB88-vdW": -1.0, "HSE06-D3(BJ)": -0.8, "ωB97M-V": -0.81, "spread": "0.30 eV (42%)"}, "vibrations": "estimated", "desorption": {"log10_prefactor_per_second_at_250_C": 18.2, "log10_rate_constant_per_second": {"r²SCAN+rVV10": [10.9, 12.4, "at once"], "rev-vdW-DF2": [11.2, 12.6, "at once"], "optB88-vdW": [7.6, 9.7, 11.0], "HSE06-D3(BJ)": [10.1, 11.7, 12.7], "ωB97M-V": [10.0, 11.6, 12.6], "spread": [3.6, null]}}}, "fastest_reaction_by_r²SCAN+rVV10_at_250_C": {"equation": "O–H* + Ru(EtCp)₂ → O–Ru(EtCp)* + EtCpH", "sort": "exchange of its EtCp with the face's O–H", "lengths_at_its_top_Å": {"O–H, parting": 2.22, "H–C, forming": 1.1, "Ru–O, forming": 2.84}, "reaction_energy_with_the_by_product_in_the_gas_eV": {"r²SCAN+rVV10": 2.0, "rev-vdW-DF2": 2.05, "optB88-vdW": 1.76, "HSE06-D3(BJ)": 2.07, "ωB97M-V": 2.06, "spread": "0.31 eV (15%)"}, "desorption_barrier_of_the_by_product_eV": {"r²SCAN+rVV10": 0.84, "rev-vdW-DF2": 0.76, "optB88-vdW": 0.95, "HSE06-D3(BJ)": 0.69, "ωB97M-V": 0.83, "spread": "0.26 eV (31%)"}, "vibrations": "estimated", "log10_prefactor_per_second_at_250_C": 12.5}, "notes_on_the_results": {"doubts": ["The bound precursor comes within 2.3 Å of its periodic image, so its energy includes that contact."]}}}, "comparison": {"about": "These are calculated steps on ideal slabs, and no forecast of whether or where a film grows, even where the methods agree. A rule that we built on such steps called 22 of 50 published cases of selective deposition rightly (44%), where always saying “no selectivity” gets 25. What follows comes from the same states as the rates above. The precursor's uptake is how often an empty site gains it for at least a second. Where the bound molecule stays that long, every collision is assumed to count, less any that a calculated saddle before that state turns back. Otherwise it's the collisions times the chance of its likeliest reaction that leaves its central atom there. It has a range where a product can fall back or carry that atom off, or where the whole molecule, if it ignored its neighbours, would fill most sites but leaves within a second, as the further step that uses that state up takes a second or no time. Where r²SCAN+rVV10 has a by-product leave within that second, its calculated exit is the further step, and gives no range. By our own criterion the inhibitor stays where a lone molecule takes the layer's form within 100 s at 100 Pa, and then can't return to the gas within a second. A form that loses an H to a metal, or an acidic one to a bare metallic nitride's N or a metal's adsorbed O (whose hop to the metal is assumed), stays instead unless it's over 0.2 eV uphill in free energy, with that H adsorbed or gone as H₂ at 0.1 Pa, and always where we lack the H's energy. The layer is then taken to be complete, unless heat removes one of its molecules, or takes one over the top of a scission on a metal (other than a β hydrogen's), within a second, which may only thin it, and the precursor then has no rate. Nor has it where a form that wouldn't last crosses such a top, or loses one of two fragments other than H, sooner than it returns to the gas. Otherwise, where no form stays the surface is taken to be clean, though a few molecules may still break there, and where only another form does, whose layer wasn't calculated, the precursor has no rate. A layer is full by our own cut-off on what a further molecule gains, and a missing molecule's site is as it was before the inhibitor came. Further bonds, cross-links and reactions of a molecule's leftover ligands are left out, and only a few sorts of loss were searched. A form that has given off a by-product is assumed not to return, though on a hydroxylated oxide it might, by taking a neighbouring OH's proton.", "the_inhibitor's_fate": {"Ru(0001)": {"note": "These leave out a possible way of decomposing, which wasn't searched.", "r²SCAN+rVV10": ["thins or decomposes", "thins or decomposes", "thins or decomposes"], "rev-vdW-DF2": ["thins or decomposes", "thins or decomposes", "thins or decomposes"], "optB88-vdW": ["thins or decomposes", "thins or decomposes", "thins or decomposes"]}, "Ta₂O₅": {"r²SCAN+rVV10": ["stays", "is thinned by heat", "is thinned by heat"], "rev-vdW-DF2": ["is thinned by heat", "is thinned by heat", "is thinned by heat"], "optB88-vdW": ["is thinned by heat", "is thinned by heat", "is thinned by heat"], "HSE06-D3(BJ)": ["stays", "is thinned by heat", "is thinned by heat"], "ωB97M-V": ["stays", "is thinned by heat", "is thinned by heat"]}}, "log10_of_the_precursor's_uptake_on_Ru(0001)_over_that_on_Ta₂O₅": {"without the inhibitor": {"r²SCAN+rVV10": ["0.0 to 10.2", 8.6, 8.0], "rev-vdW-DF2": [11.0, 9.8, 9.2], "optB88-vdW": ["0.0 to 6.9", "0.0 to 5.8", 5.7], "spread": [11.0, 9.8, 3.5]}}, "at_250_C": {"the inhibitor": "By r²SCAN+rVV10, on Ru(0001) the inhibitor thins or decomposes, and on Ta₂O₅ it is thinned by heat. On Ru(0001) heat breaks up a better-held molecule of the layer in very roughly 10^-11 s (C₅H₁₄NSi* → CH₂* + C₄H₁₂NSi*, -0.7 eV), though its fragments may rejoin. What that leaves can differ from the calculated gap. On Ru(0001) H₂ removes a better-held molecule of the layer in about 10^-3 s (C₅H₁₄NSi* + H₂ → SiMe₃(NMe₂) + H*, +0.6 eV), which may only thin it, as it's crowded. What that leaves can differ from the calculated gap. On Ta₂O₅ heat removes a better-held molecule of the layer in about 10^-2 s (C₃H₉OSi* + H* → C₃H₁₀OSi, +1.6 eV), but that uses up the acidic H, and so only thins it. What that leaves can differ from the calculated gap.", "without the inhibitor": "By r²SCAN+rVV10, on Ru(0001) the precursor binds by 3.2 eV and stays, and is assumed to be taken up at every collision, which is an upper limit, as any barrier on its way in is left out. On Ru(0001) its bound state already has a bond far longer than in the gas, and so is partly reacted. On Ta₂O₅ the precursor is taken up by reacting (O–H* + Ru(EtCp)₂ → O–Ru(EtCp)* + EtCpH), at about 10^-4 s⁻¹. Its calculated uptake is at least tenfold faster on Ru(0001) by r²SCAN+rVV10 and rev-vdW-DF2, but left undecided between the two by optB88-vdW."}}}